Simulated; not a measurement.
{"formula": "Na3Th(PO4)(P2O7)", "space_group": "P-1", "property": "electronic permittivity and Born charges", "method": {"name": "HSE06 perturbation theory, with the ions held, on the structure from r²SCAN", "program": "dft", "known_error": "In our tests of HSE06 on 19 crystals without moments, the electronic permittivity was typically 2% from the measured one, and at worst 35% too low."}, "notes": ["The indices and the reflectance, at normal incidence, hold well below the gap and above the vibrations, and the polarisability is by Clausius and Mossotti's relation. A single permittivity is a mean over directions, and the single index and the reflectance follow from the mean electronic permittivity. The principal indices are listed lowest first, and the birefringence is their spread.", "Tensors have x along a and y in the plane of a and b, and a Born tensor is that of the atom at its site's listed position, with a row for each direction of the field. An element's sites are numbered in the structure's order.", "The structure's stability wasn't tested in HSE06.", "The values leave out spin–orbit coupling.", "The remaining notes are on the crystal's structure and ground state.", "The gap in r²SCAN is typically 20 to 30% too narrow, by our tests."], "values": {"electronic_permittivity": 2.65, "refractive_index": 1.63, "principal_refractive_indices": [1.615, 1.629, 1.639], "birefringence": 0.024, "reflectance_below_the_gap": 0.057, "electronic_polarisability_Å3_per_formula_unit": 19.2, "electronic_permittivity_tensor": [[2.69, -0.01, 0], [-0.01, 2.61, 0.01], [0, 0.01, 2.65]], "born_charges_e": [{"site": "Na1", "mean": 1.14, "tensor": [[1.17, 0.02, -0.01], [0.05, 1.2, 0.05], [-0.03, -0.02, 1.05]]}, {"site": "Na2", "mean": 1.16, "tensor": [[1.2, -0.04, -0.02], [0, 1.16, 0], [0.02, 0.07, 1.13]]}, {"site": "Na3", "mean": 1.19, "tensor": [[1.12, 0.05, 0.01], [0.03, 1.17, -0.15], [-0.01, -0.13, 1.29]]}, {"site": "Th", "mean": 5.45, "tensor": [[5.43, -0.07, 0.07], [-0.19, 5.3, 0.37], [-0.32, 0.08, 5.61]]}, {"site": "P1", "mean": 3.29, "tensor": [[4.34, 0.21, 0], [0.08, 2.57, 0.2], [0.47, 0.05, 2.97]]}, {"site": "P2", "mean": 3.64, "tensor": [[3.14, -0.33, 0.3], [0.29, 3.87, -0.3], [-0.08, 0.51, 3.92]]}, {"site": "P3", "mean": 3.54, "tensor": [[3.13, -0.06, -0.33], [-0.43, 3.91, -0.22], [0.32, -0.39, 3.58]]}, {"site": "O1", "mean": -1.58, "tensor": [[-1.96, 0.25, -0.13], [0.19, -1.58, 0.2], [-0.21, 0.28, -1.21]]}, {"site": "O2", "mean": -1.77, "tensor": [[-2.7, -0.46, 0.06], [-0.3, -1.53, 0.07], [-0.06, 0.07, -1.07]]}, {"site": "O3", "mean": -1.53, "tensor": [[-2.07, 0.05, -0.13], [-0.07, -1.25, 0.05], [-0.14, -0.1, -1.28]]}, {"site": "O4", "mean": -1.52, "tensor": [[-1.58, -0.4, 0.07], [-0.42, -1.78, 0.05], [-0.02, 0.09, -1.2]]}, {"site": "O5", "mean": -1.8, "tensor": [[-2.69, 0.24, 0.16], [0.21, -1.06, -0.25], [0.12, -0.23, -1.64]]}, {"site": "O6", "mean": -1.92, "tensor": [[-2.05, -0.13, -0.65], [-0.13, -1.08, -0.63], [-0.58, -0.47, -2.64]]}, {"site": "O7", "mean": -1.84, "tensor": [[-1.69, 0.47, -0.54], [0.71, -1.75, 0.96], [-0.71, 0.76, -2.1]]}, {"site": "O8", "mean": -1.9, "tensor": [[-1.28, 0.19, 0.44], [0.19, -1.4, -0.22], [0.62, -0.4, -3.03]]}, {"site": "O9", "mean": -1.84, "tensor": [[-1.21, 0.48, 0.23], [0.47, -2.96, -0.4], [0.09, -0.24, -1.36]]}, {"site": "O10", "mean": -1.82, "tensor": [[-1.16, -0.29, 0.52], [-0.27, -1.75, 0.83], [0.52, 0.89, -2.56]]}, {"site": "O11", "mean": -1.89, "tensor": [[-1.14, -0.17, -0.05], [-0.4, -3.05, -0.62], [-0.01, -0.83, -1.47]]}]}, "structure": {"cell": {"a": 6.491, "b": 8.691, "c": 8.882, "alpha": 109.42, "beta": 93.3, "gamma": 103.71}, "sites": [["Na", "2i", 0.0972, 0.3209, 0.4363], ["Na", "2i", 0.1346, 0.5041, 0.8645], ["Na", "2i", 0.1931, 0.9085, 0.957], ["Th", "2i", 0.4255, 0.1655, 0.7114], ["P", "2i", 0.0943, 0.8837, 0.2953], ["P", "2i", 0.3546, 0.3623, 0.1294], ["P", "2i", 0.4022, 0.7213, 0.638], ["O", "2i", 0.0029, -0.0039, 0.7587], ["O", "2i", 0.093, 0.2382, 0.6659], ["O", "2i", 0.1228, 0.3583, 0.1066], ["O", "2i", 0.2008, 0.5986, 0.6473], ["O", "2i", 0.2081, 0.7801, 0.1656], ["O", "2i", 0.2723, 0.973, 0.4442], ["O", "2i", 0.3895, 0.3196, 0.2922], ["O", "2i", 0.4133, 0.2207, 0.9968], ["O", "2i", 0.413, 0.903, 0.7455], ["O", "2i", 0.4403, 0.7022, 0.4669], ["O", "2i", 0.4873, 0.4662, 0.8386]], "relaxed_in": "r²SCAN", "starting_structure": "a calculated one from the Materials Project"}, "ground_state": {"method": "r²SCAN", "program": "dft", "energy_above_hull_meV_per_atom": 0, "magnetic_order": "none"}, "run_times": {"this_property": ["HSE06 single point (36 atoms, 8 k-points): 32 s on 16 vCPUs (Intel Xeon).", "HSE06 DFPT permittivity and Born charges with their ground state (36 atoms, 8 k-points, further k-points of its own for the field's response): 3.6 min on 16 vCPUs (Intel Xeon).", "Together these used 66 vCPU-minutes."]}}